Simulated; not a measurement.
{"formula": "CuHg2BS4", "space_group": "I-4", "property": "effective masses", "method": {"name": "r²SCAN without spin–orbit coupling or phonons, as the bare bands' conductivity masses, averaged over each edge's carriers at 300 K", "program": "The DFT code and BoltzTraP2 26.3.1"}, "notes": ["A carrier's mass is the harmonic mean over directions.", "The distance to the next band is the least at one k-point, among the states within 0.1 eV of the edge.", "Spin–orbit coupling splits a degenerate valence top, and can make the holes' density-of-states mass lighter.", "The remaining notes are on the crystal's structure and ground state.", "The ground state's two gaps alone don't show whether spin–orbit coupling has inverted the bands.", "r²SCAN puts Cu's and Ag's filled d levels too high, so such a compound's gap is typically 0.6 to 1.1 eV too narrow, and can close."], "caution": "Some of these results are doubtful; see the notes after them.", "values": {"electron_mass_mₑ": 0.13, "electron_masses_by_direction_mₑ": {"in the ab plane": 0.11, "along c": 0.19}, "electron_density_of_states_mass_mₑ": 0.12, "effective_density_of_conduction_states_at_300_K_per_cm3": 1e+18, "conduction_bottom_at": "Γ", "distance_to_the_next_conduction_band_eV": 1.47, "hole_mass_mₑ": 0.91, "hole_masses_by_direction_mₑ": {"in the ab plane": 1.0, "along c": 0.75}, "hole_density_of_states_mass_mₑ": 1.5, "effective_density_of_valence_states_at_300_K_per_cm3": 4.4e+19, "valence_top_at": "Γ", "distance_to_the_next_valence_band_eV": 0.0}, "structure": {"cell": {"a": 5.494, "c": 10.191}, "sites": [["Cu", "2a", 0, 0, 0], ["Hg", "2b", 0, 0, 0.5], ["Hg", "2c", 0, 0.5, 0.25], ["B", "2d", 0, 0.5, 0.75], ["S", "8g", 0.1785, 0.2793, 0.8638]], "relaxed_in": "r²SCAN", "starting_structure": "a calculated one from the Alexandria database"}, "ground_state": {"method": "r²SCAN", "program": "dft", "energy_above_hull_meV_per_atom": 34, "magnetic_order": "none"}, "notes_on_the_results": {"notes": ["Two bands meet at the valence top.", "The gap of these bands, 0.44 eV, is well under HSE06's with spin–orbit coupling, 1.26, so a light band's mass is probably too light."], "on_the_method": {"known_error": "These bands' gap is far from HSE06's, which our tests don't cover, and a light band's mass can then be off by a factor of two or more."}}, "run_times": {"this_property": ["r²SCAN single point with band energies, 2 runs (8 atoms, 144 k-points): 10 s (bands at 67 k-points) and 22 s (bands at 112 k-points) on 4 vCPUs (AMD EPYC).", "r²SCAN single point with band energies, 4 runs (8 atoms, 144 k-points): from 10 s (bands at 262 k-points) to 13 s (bands at 320 k-points) on 16 vCPUs (AMD EPYC), summing to 46 s.", "BoltzTraP2, band interpolation and Boltzmann transport (8 atoms, 4 bands, 699 irreducible k-points): 55 s on 4 vCPUs (AMD EPYC).", "Together these used 18 vCPU-minutes."]}}